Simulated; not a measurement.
{"formula": "Ca5Cu2", "space_group": "C2/c", "property": "electric field gradients and quadrupole couplings", "method": {"name": "r²SCAN", "program": "dft", "known_error": "In our tests on 74 crystals, 83 quadrupole couplings of various elements lay typically 10% from the measured ones, and within 25% four times in five, though small ones can be far off."}, "notes": ["The gradients are for atoms at rest. Vzz is the tensor's principal value of largest size. A coupling is the size of eQVzz/h, for the isotope's tabulated quadrupole moment Q (Stone, IAEA, INDC(NDS)-0833, 2021). A site's number counts its element's sites in the structure's order."], "caution": "Some of these results are doubtful; see the notes after them.", "structure": {"cell": {"a": 16.933, "b": 6.84, "c": 7.601, "beta": 97.57}, "sites": [["Ca", "4e", 0, 0.0741, 0.25], ["Ca", "8f", 0.0926, 0.3987, 0.9189], ["Ca", "8f", 0.2161, 0.0802, 0.3146], ["Cu", "8f", 0.1108, 0.2055, 0.5807]], "relaxed_in": "r²SCAN", "starting_structure": "a calculated one, made by putting other elements into a structure from the Materials Project or the Crystallography Open Database and relaxing it with the learned potential PET-OMat"}, "values": {"sites": {"Ca1": {"Vzz_1e21_V_per_m2": 0.63, "asymmetry": 0.91, "isotope": "43Ca", "quadrupole_coupling_size_MHz": 0.618, "highest_NQR_line_MHz": 0.121}, "Ca2": {"Vzz_1e21_V_per_m2": -1.63, "asymmetry": 0.36, "isotope": "43Ca", "quadrupole_coupling_size_MHz": 1.6, "highest_NQR_line_MHz": 0.339}, "Ca3": {"Vzz_1e21_V_per_m2": 1.54, "asymmetry": 0.88, "isotope": "43Ca", "quadrupole_coupling_size_MHz": 1.52, "highest_NQR_line_MHz": 0.299}, "Cu": {"Vzz_1e21_V_per_m2": 1.96, "asymmetry": 0.78, "Vzz_axis": "at 23° to its shortest bond (to Ca)", "isotope": "63Cu", "quadrupole_coupling_size_MHz": 10.4, "highest_NQR_line_MHz": 5.71}}}, "ground_state": {"method": "r²SCAN", "program": "dft", "energy_above_hull_meV_per_atom": 33, "magnetic_order": "none"}, "notes_on_the_results": {"notes": ["By Löwdin's projections, Cu's d orbitals hold 9.78 electrons, and dxy + dx²−y² − (dxz + dyz)/2 − dz² is +0.01, with z along the axis of Vzz. These counts move charge from anions to cations, so they compare only between sites with like neighbours, and to about 0.03 electron. A positive imbalance makes Vzz more positive, but uneven p orbitals, which aren't counted, often outweigh it.", "At Ca1, Ca2 and Ca3, a coarser mesh of k-points may change the gradient by up to a quarter, or by 0.04 × 10²¹ V/m² where it is small.", "Where the asymmetry is near 1, Vzz's sign and axis say little."]}, "run_times": {"this_property": ["r²SCAN single point with electric field gradients, 2 runs (14 atoms): 16 s (216 k-points) and 29 s (480 k-points) on 16 vCPUs (AMD EPYC).", "r²SCAN single point (14 atoms, 216 k-points): 26 s on 16 vCPUs (AMD EPYC).", "Together these used 19 vCPU-minutes."]}}